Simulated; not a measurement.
{"film": "amorphous In–Ga–Zn oxide (In:Ga:Zn = 5:1:6)", "defect": "an oxygen vacancy", "series": "Oxygen vacancies in amorphous In–Ga–Zn oxide (In:Ga:Zn = 5:1:6), from site to site", "method": "Plane-wave PAW DFT in our DFT code, at the one k-point (¼, ¼, ¼) and at the film's own fixed lattice. r²SCAN found the structures, with the middle of a smooth cutoff at 330 eV in the searches and then at 540 eV. HSE06, DD-PBE0 and HISS are single points at those structures, at 510 eV. DD-PBE0 has 1/ε∞ = 0.256 of exact exchange, by the film's calculated ε∞, and HISS is a double range-separated hybrid. An even number of electrons was relaxed without spin, and then tested for a lower magnetic state in r²SCAN, but in the hybrids only at saddles with a narrow gap. \"HSE06, relaxed\" is no single point, but has each structure converged again in HSE06. At each charge DFT relaxed starting structures about the site, and for a full shell that stayed there a learned potential proposed more. The lowest form at the site was taken, which needn't be the lowest in the cell. Where hops were searched, it then settled, step by step, into any lower minimum that it reaches with its electrons kept, either over less than 0.2 eV or, if that minimum is no hop away, by a way no higher than its lowest hop. Values are for the settled form unless they say otherwise. A vacancy lies at that O site of the perfect film which is left over when all O are matched to those by the least movement, so it can move while trapped electrons stay on some of the same metals. An ionised one often settles at another site, and its main level then includes that move. Annealing, which wasn't done, would let an ionised one find lower sites and the glass close up further about it, and so raise its levels. A formation energy has the Fermi level at the conduction edge, counts O from ½O₂ and H from ½H₂ at rest, and has Kumagai and Oba's correction for a charge's images. A level (q/q′) is the Fermi level at which those charges tie. Levels are counted from the same method's conduction edge in the perfect cell, with its atoms at rest, so a negative one is in the gap and a positive one in the band. That edge is at Γ, from a 2×2×2 mesh. Electrons that spread over more than a quarter of the atoms are the band's, and give no value. Atoms' shares and charges, lengths and harmonic wavenumbers are r²SCAN's. A free energy adds the ideal gas and three modes for each atom that comes or goes, and no other change in the film's vibrations or edges. To see whether the glass itself had relaxed, each full shell's form was undone, with any missing O put back in the best of up to 25 holes. A form one hop away wasn't, and may include such a gain. It's the end of one of the lowest few hops, and others may end lower. In, Ga and Zn count as bonded to O within 2.65, 2.35 and 2.5 Å, and to H within 2.45, 2.2 and 2.25. A bond to O is broken or made if it passes that by 0.15 Å on both sides. Coordinates are in Å from the O, the vacant site, the H or the middle of two H.", "film's_making": "The film is modelled by 7 cubic, periodic and stoichiometric cells of 162 atoms, with no surface and no hydrogen of their own. A learned potential cooled each from a melt, at 10 K/ps from 1,900 to 700 K, at no pressure. 1 more of this film's cells was dropped for beginning to crystallise. r²SCAN relaxed the cells to zero pressure, though a cube keeps a shear stress of about 1 GPa, and aged them: it put a vacancy (neutral, and +2) or a proton at each O, or a hydride beside each metal atom, relaxed, undid that and relaxed again, and kept any form that was over 0.04 eV lower with no O–O or metal–metal bond. A wider search can still find lower ones. A sputtered or ALD film isn't made so, and its structure may differ.", "known_errors": "At 34 sites r²SCAN's search was repeated with twice the effort and another seed. Of their 60 forms, 49 kept their energy within 0.05 eV. Seven came out lower, by up to 0.4 eV (about 30% of r²SCAN's gap), and four higher, by up to 0.75. Forms in five compositions were relaxed again in cells eight times as large, in r²SCAN at the lower cutoff and with no new search. Some bare vacancies then gave their electrons to the band, and fell by 0.4 to 1.5 eV (30% of r²SCAN's gap or more), so the small cell can hold forms that a film wouldn't. They were all three neutral ones whose filled level lay within 0.3 eV of the conduction edge, three of 13 from there to 0.7, and seven of nine at +1 within 0.6, but none of 13 deeper forms. With electrons kept at the defect, 39 levels moved by 0.05 eV (root mean square; 4% of that gap), and 81 formation energies by 0.06, but 20 others, in which more than five atoms move over 0.5 Å, by 0.18 (15%). At the same structures, 16 r²SCAN levels differed in VASP by 0.04 eV, and 40 formation energies by 0.07 (root mean squares; 3 and 5% of the gap). From each method's conduction edge, 29 levels lay on average 0.57 eV higher in r²SCAN than in the RPA with G₀W₀'s edge, and 0.40 higher in HSE06 (19 and 14% of G₀W₀'s gap). DD-PBE0's and HISS's differed from the RPA's by 2 and 5% of it (root mean squares), though their gaps are 17% wider. Where the ionised vacancy barely stays at its site, how far it settles depends on the search. ", "lab_check": "We found no measured thermodynamic level or formation energy of this defect in an amorphous film, so those and their trends with composition are unchecked. In crystalline ZnO, each method makes the vacancy deep, with no stable +1 charge, as is observed. Its filled level's depth there was 32% (1.0 eV) less than its absorption peak's energy in HSE06, which misses our bar of 0.8 eV, and 9 to 11% less in DD-PBE0 and HISS. With no bar set, 53 neutral vacancies' filled levels in amorphous InGaZnO₄ were compared with the mean optical depths of states in two sorts of transistor, which were put down to vacancies only by comparison with DFT. On average HSE06's were 17 and 31% too shallow, DD-PBE0's 36 and 13% too deep, and HISS's within 15%. HSE06's gap of amorphous InGaZnO₄ is 21% under measured ones, and DD-PBE0's and HISS's are 8 to 9% over.", "cell": {"atoms": "In30 Ga6 Zn36 O90", "side_Å": 12.76, "film's_density_g/cm³": 6.14}, "site": "cell 2, site 133 (In2Zn2), an O that was chosen at random, apart from its cell's others", "that_O_in_the_perfect_film": {"its_metals_(and_how_many_O_each_has)": "Zn at 1.94 Å (4 O), Zn at 2.02 Å (4 O), In at 2.08 Å (4 O), In at 2.16 Å (5 O)", "Bader_charge_e": -1.28, "electron's_potential_energy_over_the_mean_at_O_eV": -0.6, "atoms_within_3.5_Å_xyz": "O 0.00 0.00 0.00; Zn 1.31 -1.42 0.11; Zn 0.73 1.88 -0.06; In -2.00 -0.38 -0.42; In -0.32 0.25 2.13; O 1.32 1.61 1.80; O -1.79 1.56 1.50; O 1.73 -1.39 -1.82; O -1.09 -1.85 2.10; O -1.62 -2.28 -1.23; Zn -0.06 -1.94 -2.42; O 2.26 1.86 -1.25; O 2.78 -1.05 1.29; O -2.50 0.98 -1.88; In 1.73 0.54 -2.77; O -0.06 3.20 -1.27"}, "cell's_gap_eV": {"r²SCAN": 1.1, "HSE06": 2.17, "DD-PBE0": 2.92, "HISS": 3.07, "HSE06, relaxed": 2.24}, "calculated_static_permittivity_in_the_correction": 13.6, "charges": [{"charge": "+2", "starting_structures": "28, of which 14 went to another place or bonding", "has_settled_at_another_O_site": {"its_metals_(and_how_many_O_each_has)": "Zn at 2.07 Å (4 O), Zn at 2.10 Å (5 O), In at 2.16 Å (6 O), In at 2.19 Å (5 O)", "Bader_charge_e": -1.3, "electron's_potential_energy_over_the_mean_at_O_eV": 0.67}, "from_the_chosen_site_Å": 6.56, "film's_change": {"furthest_move": "O by 2.93 Å", "move_over_0.5_Å": "3 O", "bonds_broken": "1 In–O, 2 Ga–O and 4 Zn–O", "bonds_made": "2 In–O, 2 Ga–O and 4 Zn–O"}, "atoms_within_3.5_Å_xyz": "O -1.96 0.53 -0.45; Zn -0.79 0.40 -2.07; In 2.29 0.11 -0.74; O -0.61 -1.72 1.60; Zn -0.33 -2.48 -0.23; O -0.64 -1.59 -1.87; In -1.70 0.21 1.94; O 1.90 1.96 0.15; O 1.14 0.93 -2.39; O 0.26 0.57 2.84; Zn 1.20 -1.21 2.42; O 2.66 -0.91 1.09; Zn 0.95 2.64 -1.44; Ga -2.20 2.36 -0.27; Zn 1.34 2.10 2.08; O -1.05 2.78 -1.61; O 2.43 -1.69 -1.86; O -1.90 2.47 1.58", "formation_energy_eV": {"r²SCAN": 1.29, "HSE06": 1.4, "DD-PBE0": 2.06, "HISS": 2.34, "HSE06, relaxed": 1.49}, "of_which_the_images'_correction_in_r²SCAN_eV": 0.43, "formation_energy_at_the_chosen_site,_before_it_settles_eV": {"r²SCAN": 4.43, "HSE06": 4.64, "DD-PBE0": 5.32, "HISS": 5.75, "HSE06, relaxed": 4.7}}, {"charge": "+1", "starting_structures": "3, of which 1 gave electrons to the conduction band", "trapped_electrons": {"of_the_highest_filled_level": "Zn with 3 O has 17% (and gains 0.26 e), In with 4 O has 12% (and gains 0.27 e), In with 4 O has 6% (and gains 0.13 e)", "closest_of_those_metals": "Zn–In at 2.73 Å, against 3.08 in the perfect film"}, "film's_change": {"furthest_move": "O by 0.74 Å", "move_over_0.5_Å": "1 O and 1 Zn", "bonds_made": "2 Zn–O"}, "trapped_electrons'_Kohn–Sham_level_eV": {"r²SCAN": -0.43, "HSE06": -0.97, "DD-PBE0": -1.67, "HISS": -1.51, "HSE06, relaxed": -0.92}, "formation_energy_eV": {"r²SCAN": 3.97, "HSE06": 4.0, "DD-PBE0": 4.36, "HISS": 4.81, "HSE06, relaxed": 4.04}, "of_which_the_images'_correction_in_r²SCAN_eV": 0.1}, {"charge": "0", "starting_structures": "37", "trapped_electrons": {"of_the_highest_filled_level": "Zn with 3 O has 12% (and gains 0.32 e), In with 3 O has 11% (and gains 0.46 e), In with 4 O has 8% (and gains 0.38 e)", "closest_of_those_metals": "Zn–In at 2.69 Å, against 3.08 in the perfect film"}, "film's_change": {"furthest_move": "Zn by 0.47 Å", "bonds_made": "1 Zn–O"}, "atoms_within_3.5_Å_xyz": "Zn 1.13 -1.32 0.19; In -1.77 -0.36 -0.38; In -0.25 0.11 2.00; Zn 0.66 2.31 0.13; O 1.65 -1.30 -1.71; O -1.70 1.55 1.46; O 1.34 1.56 1.81; O 2.08 1.93 -1.16; O -1.65 -2.27 -1.31; Zn -0.07 -1.92 -2.45; O -1.13 -2.00 2.14; O 2.73 -1.03 1.24; O -2.47 0.94 -1.88; In 1.68 0.60 -2.71; O 1.17 -3.16 0.79", "trapped_electrons'_Kohn–Sham_level_eV": {"r²SCAN": -0.7, "HSE06": -1.35, "DD-PBE0": -2.05, "HISS": -1.91, "HSE06, relaxed": -1.42}, "formation_energy_eV": {"r²SCAN": 3.65, "HSE06": 3.41, "DD-PBE0": 3.43, "HISS": 3.83, "HSE06, relaxed": 3.41}, "a_lower_form_one_hop_away": {"hop": "the vacancy moves", "barrier_in_r²SCAN_eV": 2.19, "formation_energy_eV": {"r²SCAN": 3.52, "HSE06": 3.31, "DD-PBE0": 3.34, "HISS": 3.79, "HSE06, relaxed": 3.32}}}], "level_(+2/0)_from_the_conduction_edge_eV": {"r²SCAN": 1.18, "HSE06": 1.01, "DD-PBE0": 0.68, "HISS": 0.74, "HSE06, relaxed": 0.96}, "that_level_with_the_lower_forms_one_hop_away_eV": {"r²SCAN": 1.12, "HSE06": 0.96, "DD-PBE0": 0.64, "HISS": 0.72, "HSE06, relaxed": 0.91}, "stable_charge_at_the_conduction_edge,_before_any_hop": {"r²SCAN": "+2", "HSE06": "+2", "DD-PBE0": "+2", "HISS": "+2", "HSE06, relaxed": "+2"}, "those_methods_agree_on_it": true, "levels_with_every_charge_at_the_chosen_site_eV": {"(+2/0)": {"r²SCAN": -0.39, "HSE06": -0.62, "DD-PBE0": -0.94, "HISS": -0.96, "HSE06, relaxed": -0.64}, "(+2/+1)": {"r²SCAN": -0.46, "HSE06": -0.65, "DD-PBE0": -0.96, "HISS": -0.95, "HSE06, relaxed": -0.66}, "(+1/0)": {"r²SCAN": -0.32, "HSE06": -0.59, "DD-PBE0": -0.92, "HISS": -0.98, "HSE06, relaxed": -0.63}}, "correlation_energy_U_there,_the_second_electron's_level_less_the_first's_eV": {"r²SCAN": 0.14, "HSE06": 0.06, "DD-PBE0": 0.04, "HISS": -0.04, "HSE06, relaxed": 0.03}, "repeats": [{"method": "Exact exchange with RPA correlation in our DFT code, on r²SCAN's orbitals, with a screening cutoff of 200 eV and at the same k-point and structures. The program warns of so coarse a mesh, but in one InGaZnO₄ cell a 2×2×2 one moved a level and two barriers by under 0.01 eV (about 1% of a barrier). The gap and the edge are G₀W₀'s, on r²SCAN, with a 2×2×2 mesh and a screening cutoff of 100 eV, and the images' correction is r²SCAN's.", "cell's_gap_eV": 2.49, "level_(+2/0)_from_the_conduction_edge_eV": 0.73}], "notes": ["At charge +1, in r²SCAN, the highest filled level lies over the conduction edge or within 0.6 eV of it, so in a larger cell the band may take its electrons."], "note_on_the_runs": "A run of rough relaxations has up to four, with the time of all and the steps of the longest.", "run_times": ["rough r²SCAN relaxations of a search, in our DFT code, 24 runs (161 to 162 atoms): 50 to 518 s each on 8 vCPUs (AMD EPYC, Intel Xeon).", "relaxations with a learned potential, and not DFT, 2 runs (161 atoms): 6 to 7 s each on one shared H100.", "r²SCAN relaxation and single point, in our DFT code, 5 runs (161 to 162 atoms): 137 to 283 s each on 8 vCPUs (AMD EPYC).", "single points in HSE06, DD-PBE0, HISS, with the search for lower states, in our DFT code, 5 runs (161 to 162 atoms): 36 to 137 s each on one H200.", "HSE06 relaxation and single point, in our DFT code, 5 runs (161 to 162 atoms): 20 to 54 s each on one H200.", "the molecule O₂ in each method, in our DFT code (2 atoms): 66 s on one H200.", "r²SCAN force constants by finite differences, in our DFT code (162 atoms): 210 s on 8 vCPUs (AMD EPYC).", "single point with r²SCAN, then GW, in our DFT code (162 atoms): 43 s on one H200.", "single point with r²SCAN, then the RPA, in our DFT code, 2 runs (161 atoms): 81 to 82 s each on one H200.", "single points in r²SCAN, HSE06, DD-PBE0, HISS, with the search for lower states, in our DFT code (162 atoms): 124 s on one H200.", "single points in HSE06, with the search for lower states, in our DFT code (162 atoms): 35 s on one H200."]}